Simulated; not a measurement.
{"formula": "V2PdPt", "space_group": "Cmmm", "property": "magnetic ordering temperature, exchange couplings and magnons", "method": {"name": "r²SCAN linear response, with a classical Monte Carlo", "program": "The DFT code and UppASD 6.0.2"}, "notes": ["The spins are turned slightly, with all the electrons free to relax, and the energy is mapped on E = −Σ J e·e over pairs of unit vectors, so a positive J favours parallel spins.", "The Curie–Weiss temperature is much rougher than an ordering temperature, and can have the wrong sign where couplings compete.", "A coupling's neighbours are the number of such pairs that an atom of its first site has, on average.", "The values leave out spin–orbit coupling.", "The remaining notes are on the crystal's structure and ground state.", "r²SCAN can give a metal moments that are too large, or that the real one lacks, and can choose the wrong order."], "caution": "Some of these results are doubtful; see the notes after them.", "structure": {"cell": {"a": 5.425, "b": 7.725, "c": 2.713}, "sites": [["V", "4e", 0.25, 0.25, 0], ["Pd", "2c", 0.5, 0, 0.5], ["Pt", "2d", 0, 0, 0.5]], "relaxed_in": "r²SCAN", "starting_structure": "a calculated one from the Alexandria database"}, "values": {"neel_temperature_K": 291, "mean_field_temperature_K": 479, "curie_weiss_temperature_K": -1340, "model_keeps_the_order": true, "magnon_bandwidth_meV": 235, "fastest_magnon_speed_km_per_s": 85, "slowest_magnon_speed_km_per_s": 58, "mean_spins_with_what_they_induce_μB": {"V": 1.31}, "chief_couplings": [{"pair": "V–V", "distance_Å": 2.71, "neighbours": 4, "spins": "opposed", "J_meV": -39.5}, {"pair": "V–V", "distance_Å": 3.84, "neighbours": 4, "spins": "parallel", "J_meV": -19.9}, {"pair": "V–V", "distance_Å": 3.86, "neighbours": 2, "spins": "parallel", "J_meV": -8.1}, {"pair": "V–V", "distance_Å": 4.72, "neighbours": 8, "spins": "opposed", "J_meV": -6.3}, {"pair": "V–V", "distance_Å": 5.43, "neighbours": 2, "spins": "parallel", "J_meV": -5.2}, {"pair": "V–V", "distance_Å": 5.43, "neighbours": 2, "spins": "parallel", "J_meV": -3.1}, {"pair": "V–V", "distance_Å": 5.44, "neighbours": 4, "spins": "parallel", "J_meV": 2.7}, {"pair": "V–V", "distance_Å": 5.44, "neighbours": 4, "spins": "parallel", "J_meV": 0.7}, {"pair": "V–V", "distance_Å": 6.07, "neighbours": 8, "spins": "opposed", "J_meV": -2.3}]}, "ground_state": {"method": "r²SCAN", "program": "dft", "energy_above_hull_meV_per_atom": 60, "magnetic_order": "antiferromagnetic"}, "notes_on_the_results": {"notes": ["The state that began with all its spins parallel has lost its moments, and lies 57 meV per spin above this order in r²SCAN, which is far less than parallel spins do in the model. So its spins don't follow the model, and none of these values can be relied on.", "In this calculation it is a metal.", "All of one atom's couplings add up to: V +124 meV. In such a sum each counts as positive where it favours this order. The model fades them out between 12 and 24 Å, and each sum is of the faded ones, though the chief couplings are given whole. In the model, parallel spins lie 235 meV per spin above this order, with the structure held.", "In the model this order is stable against every small turn, so no spiral, canting or other order lies lower.", "Couplings that oppose this order cancel 56% of those that favour it. The Monte Carlo's figure is sensitive to errors in that share.", "The magnons are from linear spin-wave theory without anisotropy. The higher magnons would be broadened by the electrons' spin flips.", "The response is on a k-mesh of 729 points, with a smearing of 0.1 eV.", "A metal's distant couplings converge slowly. In our test on 142 metals of up to 16 atoms, by the force theorem, a k-mesh 1.5 times as fine, with the couplings faded out by 36 Å, changed the mean-field temperature by a median 1%. It changed those stiffnesses and magnon speeds that we would give as values by a median 3%, and one in ten by over 14%, and it reversed the order's stability against small turns in 9 of the metals."]}, "run_times": {"this_property": ["r²SCAN single point (8 atoms, 5×5×5 k-mesh, spin-polarised, light settings): 10 s on 4 vCPUs (AMD EPYC).", "r²SCAN single point with exchange couplings (8 atoms, 9×9×9 k-mesh, spin-polarised): 13 min on 8 vCPUs (Intel Xeon).", "UppASD, classical Heisenberg Monte Carlo temperature scan with the model's ground state and spin waves (4 spins and 4,088 couplings per cell, supercells of some thousands of spins): 7.0 min on 4 vCPUs (AMD EPYC).", "Together these used 2.2 vCPU-hours."]}}